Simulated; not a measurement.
{"formula": "Ag3Co(NH3)2(CN)6", "space_group": "C2/c", "property": "effective masses", "method": {"name": "r²SCAN+rVV10 without spin–orbit coupling or phonons, as the bare bands' conductivity masses, averaged over each edge's carriers at 300 K", "program": "The DFT code and BoltzTraP2 26.3.1"}, "notes": ["A carrier's mass is the harmonic mean over directions.", "The distance to the next band is the least at one k-point, among the states within 0.1 eV of the edge.", "Coordinates of k are in the reciprocal axes of the conventional cell.", "The remaining notes are on the crystal's structure and ground state.", "The gap in r²SCAN+rVV10 is typically 20 to 30% too narrow, by our tests.", "r²SCAN puts the magnetic metals Cr, Fe and Co too low in energy beside many of their compounds, so this crystal's energy above the hull may be too high."], "caution": "Some of these results are doubtful; see the notes after them.", "structure": {"cell": {"a": 7.092, "b": 13.251, "c": 14.508, "beta": 102.9}, "sites": [["Ag", "4e", 0, 0.0668, 0.25], ["Ag", "8f", 0.1979, 0.4248, 0.3063], ["Co", "4c", 0.25, 0.25, 0], ["C", "8f", -0.0085, 0.2163, 0.9519], ["C", "8f", 0.1962, 0.3129, 0.1063], ["C", "8f", 0.2128, 0.3713, 0.9339], ["N", "8f", 0.1675, 0.1935, 0.5814], ["N", "8f", 0.1743, 0.3537, 0.1739], ["N", "8f", 0.1907, 0.4468, 0.8923], ["N", "8f", 0.1961, 0.0753, 0.384], ["H", "8f", 0.155, 0.0324, 0.4341], ["H", "8f", 0.2893, 0.3525, 0.5911], ["H", "8f", 0.1696, 0.4488, 0.6199]], "relaxed_in": "r²SCAN+rVV10", "starting_structure": "a measured one from the Crystallography Open Database"}, "values": {"electron_mass_mₑ": 2.6, "electron_masses_by_direction_mₑ": {"at 5° from the normal to the ab plane": 1.6, "along b": 2.2, "at 5° from a": 10}, "electron_density_of_states_mass_mₑ": 2.8, "effective_density_of_conduction_states_at_300_K_per_cm3": 1.2e+20, "conduction_bottom_at": "zone-boundary point k = (0, 1, 0)", "distance_to_the_next_conduction_band_eV": 0.09, "hole_mass_mₑ": 4.1, "hole_masses_by_direction_mₑ": {"along a": 2.2, "normal to the ab plane": 6.0, "along b": 8.3}, "hole_density_of_states_mass_mₑ": 4.8, "effective_density_of_valence_states_at_300_K_per_cm3": 2.6e+20, "valence_top_at": "zone-boundary point k = (0.5, 0.5, −0.5)", "distance_to_the_next_valence_band_eV": 0.0}, "ground_state": {"method": "r²SCAN+rVV10", "program": "dft", "energy_above_hull_meV_per_atom": 259, "magnetic_order": "none"}, "notes_on_the_results": {"notes": ["The remaining notes are on the crystal's structure and ground state.", "Its volume ends 7% smaller and its cell's a ends 8% shorter than in the measured structure from which it began."], "on_the_method": {"known_error": "We have no test on bands as narrow as its holes', whose masses depend strongly on the functional, and whose real carriers often hop as small polarons."}}, "run_times": {"this_property": ["r²SCAN+rVV10 single point with band energies, 5 runs (48 atoms, 16 k-points): from 17 s (bands at 32 k-points) to 79 s (bands at 320 k-points) on 16 vCPUs (AMD EPYC), summing to 4.5 min.", "BoltzTraP2, band interpolation and Boltzmann transport (48 atoms, 8 bands, 252 irreducible k-points): 4 s on 4 vCPUs (AMD EPYC).", "Together these used 71 vCPU-minutes."]}}